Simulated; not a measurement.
{"formula": "NaLaNb4O12", "space_group": "I4/mmm", "property": "band gap", "method": {"name": "HSE06, without phonons or spin–orbit coupling, but for the values that name the coupling", "program": "dft", "known_error": "In our tests on 25 oxides of early transition metals to which it gave 2 to 4 eV, HSE06 missed the measured gap, mostly an edge of absorption, by 0.4 eV on average, and was usually too wide."}, "notes": ["Whether the gap is direct is left open, since the calculated cell is nearly 4 copies of a smaller one, whose bands it folds together."], "values": {"band_gap_eV": 2.83, "gap_type": null, "least_direct_gap_eV": null, "band_gap_with_spin_orbit_eV": 2.83}, "structure": {"cell": {"a": 5.545, "c": 15.885}, "sites": [["Na", "2a", 0, 0, 0], ["La", "2b", 0, 0, 0.5], ["Nb", "8g", 0, 0.5, 0.1296], ["O", "4c", 0, 0.5, 0], ["O", "4d", 0, 0.5, 0.25], ["O", "16m", 0.2444, 0.2444, 0.3849]], "relaxed_in": "r²SCAN", "starting_structure": "a calculated one from the Materials Project"}, "ground_state": {"method": "r²SCAN", "program": "dft", "energy_above_hull_meV_per_atom": 35, "band_gap_eV": 1.9, "magnetic_order": "none"}, "notes_on_the_results": {"notes": ["Spin–orbit coupling doesn't change the gap in r²SCAN on this structure, and so is taken not to change HSE06's."]}, "run_times": {"this_property": ["HSE06 single point with band energies (18 atoms, 32 k-points, bands at 3 k-points): 11 s on 16 vCPUs (AMD EPYC).", "r²SCAN+SOC single point with band energies (18 atoms, 32 k-points, with a search for the band edges over many further k-points): 9 s on 16 vCPUs (AMD EPYC).", "Together these used 5.3 vCPU-minutes.", "Of these, the runs added for a study of the band edges with spin–orbit coupling (methods run: r²SCAN+SOC) used 2.4 vCPU-minutes.", "A calculation may also rest on runs that weren't added for it."]}}